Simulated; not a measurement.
{"formula": "Sr2Ti13O22", "space_group": "C222_1", "property": "a calculation that gave no result", "of": {"calculation": "relaxation and ground state"}, "method": {"name": "r²SCAN+U (U = 1.4 eV on Ti)", "program": "dft"}, "structure": {"cell": {"a": 10.047, "b": 11.543, "c": 13.943}, "sites": [["Sr", "8c", 0.1585, 0.2406, 0.3417], ["Ti", "4b", 0, 0.4864, 0.25], ["Ti", "4b", 0, 0.7598, 0.25], ["Ti", "4b", 0, 0.9986, 0.25], ["Ti", "8c", 0.0686, 0.119, 0.5818], ["Ti", "8c", 0.0698, 0.3771, 0.5723], ["Ti", "8c", 0.1656, 0.2547, 0.0861], ["Ti", "8c", 0.1743, 0.0007, 0.9007], ["Ti", "8c", 0.1814, 0.4949, 0.0949], ["O", "4a", 0.0264, 0, 0], ["O", "4a", 0.5231, 0, 0], ["O", "8c", 0.0024, 0.2523, 0.0059], ["O", "8c", 0.08, 0.3778, 0.8312], ["O", "8c", 0.0909, 0.3666, 0.1743], ["O", "8c", 0.0941, 0.1284, 0.17], ["O", "8c", 0.1028, 0.1311, 0.8302], ["O", "8c", 0.1478, 0.4977, 0.3431], ["O", "8c", 0.1544, 0.0064, 0.3393], ["O", "8c", 0.1569, 0.2527, 0.6548], ["O", "8c", 0.245, 0.1259, 0.5], ["O", "8c", 0.2449, 0.3786, 0.5056]], "relaxed_in": null, "starting_structure": "a guess, made by putting other elements into another crystal's structure, and relaxing or resizing it with learned potentials"}, "notes_on_the_results": {"notes": ["It was stopped before it finished."]}, "run_times": {"relaxation_and_ground_state": ["The learned potential PET-MAD, first guess at the structure, which DFT may not use (74 atoms): 11 s on 4 vCPUs (AMD EPYC).", "r²SCAN+U single point, 47 runs (74 atoms, spin-polarised): from 4.1 min (32 k-points, light settings) to 30 min (50 k-points) on 16 vCPUs (AMD EPYC), summing to 8.4 h.", "r²SCAN+U single point, 20 runs (spin-polarised): from 6.3 min (148 atoms, 16 k-points, light settings) to 81 min (74 atoms, 128 k-points) on 32 vCPUs, summing to 7.9 h.", "r²SCAN+U single point, 88 runs: from 26 s (74 atoms, 32 k-points, light settings) to 12 min (74 atoms, 32 k-points, spin-polarised, light settings) on 16 vCPUs (AMD EPYC), summing to 4.9 h.", "r²SCAN+U single point (74 atoms, 32 k-points, spin-polarised, light settings): 11 min on 32 vCPUs (Intel Xeon).", "r²SCAN+U search for the lowest filling of the orbitals, 2 runs (74 atoms, 4 k-points, spin-polarised, light settings): 3.9 to 6.7 min each on 16 vCPUs (AMD EPYC).", "r²SCAN+U relaxation, 11 runs (spin-polarised): from 2.5 min (74 atoms, 48 k-points, 2 steps) to 37 min (74 atoms, 48 k-points, 27 steps) on 16 vCPUs (AMD EPYC), summing to 2.3 h.", "r²SCAN+U single point, with its SCF unconverged, 9 runs (74 atoms, spin-polarised, light settings): from 13 min to 31 min (both of those: 32 k-points) on 16 vCPUs (AMD EPYC), summing to 3.3 h.", "r²SCAN+U relaxation, 3 runs (74 atoms, spin-polarised): from 17 min (48 k-points, 2 steps) to 3.4 h (32 k-points, 19 steps) on 16 vCPUs (AMD EPYC), summing to 5.8 h.", "r²SCAN+U relaxation, unfinished (74 atoms, 50 k-points, spin-polarised): 6.4 h on 16 vCPUs (AMD EPYC).", "Together these used 760 vCPU-hours."]}}